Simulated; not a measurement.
{"formula": "CaCO3", "space_group": "R-3c", "property": "relaxed structure and ground state", "method": {"name": "optB86b-vdW", "program": "VASP 6.6.1", "in_general": "The crystal is relaxed with density functional theory in VASP, a plane-wave PAW code, using optB86b-vdW, a nonlocal van der Waals functional, with spin. DFT starts from a learned potential's guess (PET-MAD or PET-OMat) where that lies near the starting structure, and from the starting structure too where the guess goes far. A few collinear magnetic orders are tried wherever a moment survives, and the relaxation keeps the starting symmetry unless such an order lowers it. All this is at 0 K, for perfectly ordered crystals, without zero-point energy, spin–orbit coupling or a Hubbard U. VASP gives the energies, forces and stresses, and our own optimiser moves the atoms and the cell, with the stress corrected for the finite cutoff."}, "structure": {"cell": {"a": 5.014, "c": 16.866}, "sites": [["Ca", "6b", 0, 0, 0], ["C", "6a", 0, 0, 0.25], ["O", "18e", 0.2584, 0, 0.25]], "relaxed_in": "optB86b-vdW", "starting_structure": "a measured one from the Crystallography Open Database", "before_relaxation": {"space_group": "R-3c", "cell": {"a": 4.988, "c": 17.061}, "sites": [["Ca", "6b", 0, 0, 0], ["C", "6a", 0, 0, 0.25], ["O", "18e", 0.2567, 0, 0.25]]}}, "values": {"volume_Å3_per_atom": 12.24, "density_g_per_cm3": 2.72, "formation_energy_eV_per_atom": -2.415, "band_gap_eV": 5.08, "least_direct_gap_eV": 5.16, "magnetic_order": "none"}, "measured": ["Measured at 297 K: a = 4.988 Å and c = 17.061 Å (Markgraf and Reeder, American Mineralogist 70, 590, 1985; COD 9000965). The relaxed volume is 0.1% smaller. In the measured cell, the relaxed fractional coordinates put every atom within 0.01 Å of its measured place."], "notes_on_the_results": {"notes": ["Relaxed CaCO₃: space group R-3c, 10 atoms in the primitive cell, 12.24 Å³ per atom, 2.72 g/cm³", "Neighbours: Ca has 6 O at 2.35 Å [CaO₆ octahedron]. C has 3 O at 1.30 Å. O has 1 C at 1.30 Å and 2 Ca at 2.35 Å.", "Formation energy: −2.415 eV per atom, from fcc Ca (space group Fm-3m), graphite (space group P6_3/mmc) and O₂ molecules.", "Magnetism: no moments survive from a start with parallel spins.", "Band gap (optB86b-vdW): 5.08 eV, indirect, from the zone-boundary point k = (0, 0.5, 1) to a point near k = (0, 0, 1.14). The least direct gap is 5.16 eV, at the zone-boundary point k = (0, 0.5, 1). Here k is in the reciprocal axes of the conventional cell."]}, "run_times": {"this_calculation": ["VASP, optB86b-vdW single point, 2 runs (10 atoms): 27 s (50 k-points, spin-polarised, light settings) and 39 s (196 k-points) on 16 vCPUs.", "The learned potential PET-OMat, finite-difference Hessian to precondition DFT's relaxation (10 atoms): 12 s on 4 vCPUs (Intel Xeon).", "VASP, optB86b-vdW relaxation (10 atoms, 50 k-points, 3 steps): 56 s on 16 vCPUs (Intel Xeon).", "VASP, optB86b-vdW single point with band energies (10 atoms, 108 k-points, bands at 78 k-points): 54 s on 16 vCPUs (Intel Xeon).", "Together these used 48 vCPU-minutes."]}}